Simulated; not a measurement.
{"material": "amorphous SiO₂/largely crystalline HfO₂ with an oxide layer of 50% Al and 50% Dy, at 3.6×10¹⁴ cations/cm²", "family": "thinner and thicker dipole layers between amorphous silica and largely crystalline hafnia", "design": {"dopant": "Al", "codopant": "Dy", "share": 50, "cations": 4}, "added_cations_1e14_per_cm2": {"Al": 1.81, "Dy": 1.81}, "method": "Learned potentials made this structure. NEP89 quenched the two films, and PET-MAD relaxed them, and then, with every mass set to 25 u, melted the middle of the stack at 5000 K, held it at 3200 K for 4.5 ps, cooled it to 1400 K in 9 ps and then to 100 K, and relaxed it. r²SCAN in our DFT code at 500 eV (PAW, Γ point, dipole correction) then relaxed it for up to 12 steps, towards 0.12 eV/Å. Atoms tagged 0 stayed where the potentials put them, and those tagged 2 moved as one body. The undoped stacks' and crystalline oxides' values were calculated beforehand in our DFT code, with the same PAW files. A threshold shift is the vacuum step of a blank, which is the same stack with a layer of HfO₂, less this stack's. The learned potential is poor for open 4f shells, so it melted Y in place of Dy, and only the DFT relaxation tells the two apart. There Dy is trivalent, with its 4f electrons held in the core, so their levels are left out of the gap. The blank's layer has as many cations as this one. What HSE06 adds to the blank is taken from a blank with eight. No cell was tested for whether bonds still join the silica to the hafnia.", "check_against_measurements": "At this dose the method failed its check. With La, Al and Y, mean shifts from the blank were 0.165 V off, where predicting no shift gives 0.166, though the three came out in the measured order. From the stack with no layer, which wasn't the check's zero, they were 0.05 V off. The measured values were interpolated or scaled from other doses, and the other elements and quantities are unchecked at this one. Measured with Al alone, in other stacks: +40 mV for each 10¹⁴/cm² (Suarez-Segovia et al., IEEE Electron Device Letters), and +0.12 V for 0.56 nm of its oxide (Zheng et al., IEEE Transactions on Electron Devices, 2022). Measured with Dy alone, in other stacks: about −0.25 V from a 1 nm cap, of which an unknown share reached the interface (Van Elshocht et al., Journal of Vacuum Science and Technology B 27, 209, 2009).", "limits": "There is no silicon channel, gate metal or fixed charge, and the layer was put at the interface by hand. The potentials have no explicit long-range electrostatics. PET-MAD's energies favour large dipoles more than r²SCAN's do, so it probably exaggerates differences between layers. The slab's free faces can set its gap. The melt's height is fixed by an assumed volume for each oxide, which the added thickness mostly repeats.", "note": "This is one small glass. Its step scatters from glass to glass by 0.6 to 1.2 V, depending on the layer, so only the mean of many is a prediction. A state's shares are as our DFT code divides it among the atoms, and another division would give other shares.", "caution": "Some of these results are doubtful; see the notes after them.", "zero_of_the_shifts": "The blank only adds HfO₂ to HfO₂, which should shift nothing, yet its vacuum step lies 0.21 ± 0.05 V from that of the stack with no layer, for an unknown cause. So the zero of these shifts is unsure by about that much, and those from the blank were mostly more negative than the measured ones. This layer's mean shift is negative from the blank and positive from the stack with no layer, so the calculation doesn't show which way it moves a threshold.", "threshold_shift_of_all_cells_V": {"mean": -0.112, "standard_error": 0.088, "cells": 124, "mean_from_the_stack_with_no_layer": 0.103}, "r2SCAN": {"vacuum_step_hafnia_less_silica_eV": -1.619, "slab_gap_eV": 4.276, "highest_filled_state_shares": {"Si": 0.0, "O": 0.95, "Hf": 0.04, "Dy": 0.01, "Al": 0.01}, "lowest_empty_state_shares": {"Si": 0.0, "O": 0.4, "Hf": 0.6, "Dy": 0.0, "Al": 0.0}, "threshold_shift_V": -0.205, "largest_force_left_eV_per_angstrom": 0.088, "dopants": {"Al": {"effective_coordination_number": 3.96, "oxygen_bond_angstrom": 1.764, "share_of_its_oxygens_on_Si": 0.5, "share_of_its_oxygens_on_Hf": 0.5}, "Dy": {"effective_coordination_number": 5.52, "oxygen_bond_angstrom": 2.309, "share_of_its_oxygens_on_Si": 0.1, "share_of_its_oxygens_on_Hf": 0.9}}, "Si_O_Si_bridges": 45, "oxygens_on_one_Si": 6, "O_O_bonds": 0}, "structure_from_the_learned_potentials": {"cell_angstrom": [10.5, 10.5, 28.0], "elements": "Si O Si O O O O O O Si O O Si O O O Si O O O Si O O O Si O O O O O Si O Si Si Si Si Si Si O O O O O Si Si O O O Si O O Si O Si Si O O Si O Si O O O O Si O O O O O Si O O Hf O O O O O O O O Hf Hf O Hf O O Hf O O O O O O O O O Hf Hf Hf Hf Hf Hf Hf O Hf O O O O O Hf Hf Hf Hf O O O Hf O O O Hf O O O Hf O O O O O Hf Hf O O O O Hf O Hf O O O Dy Al Dy O Al O O O O", "tags": "0010100110000100011111110000010100001110001101101101011001100100011011102112212211121121212121122212121112211112112122112222112222121221121212211111111111", "positions_angstrom": [[4.132, 8.754, 6.053], [2.688, 8.373, 5.352], [9.211, 10.417, 12.535], [7.721, 10.191, 6.415], [8.935, 0.292, 14.083], [3.812, 10.216, 6.661], [1.936, 1.716, 6.172], [4.004, 2.792, 10.259], [4.411, 8.966, 12.412], [5.612, 3.394, 6.765], [0.353, 2.418, 8.262], [10.269, 0.332, 6.768], [8.254, 7.881, 8.589], [9.095, 3.016, 10.429], [8.756, 3.938, 8.024], [3.432, 5.638, 8.472], [9.342, 2.672, 8.855], [1.753, 1.512, 10.776], [2.161, 7.428, 12.308], [6.584, 2.209, 10.389], [3.694, 7.642, 11.781], [5.59, 4.601, 10.865], [7.422, 2.785, 12.763], [1.424, 6.216, 10.093], [0.407, 1.832, 6.723], [3.043, 1.366, 8.441], [9.001, 9.326, 8.572], [4.945, 4.82, 6.342], [0.233, 7.231, 5.673], [8.519, 8.973, 12.381], [9.237, 6.753, 6.112], [3.537, 7.698, 10.132], [8.638, 3.799, 6.397], [2.546, 6.866, 9.097], [3.883, 5.871, 6.917], [1.753, 7.31, 6.199], [0.959, 6.517, 11.644], [6.022, 2.41, 13.552], [4.056, 0.257, 10.649], [9.83, 2.774, 5.896], [2.514, 5.866, 6.021], [5.71, 3.415, 8.37], [1.135, 2.513, 13.162], [1.467, 1.17, 12.354], [7.04, 8.724, 6.196], [7.976, 8.678, 19.02], [0.313, 0.028, 12.354], [8.46, 1.379, 8.377], [5.484, 3.281, 9.932], [8.469, 0.79, 11.436], [4.424, 7.41, 6.942], [8.506, 7.525, 11.646], [5.634, 8.903, 5.391], [4.588, 4.809, 12.134], [7.907, 2.273, 11.294], [9.16, 6.843, 7.735], [8.917, 5.226, 5.684], [3.17, 1.455, 10.014], [7.914, 7.483, 10.117], [3.354, 1.25, 6.873], [6.888, 8.104, 7.717], [10.085, 7.303, 11.463], [7.098, 3.296, 6.1], [4.581, 2.198, 6.361], [8.854, 0.055, 7.527], [2.816, 0.493, 12.974], [5.353, 1.079, 12.846], [1.863, 7.658, 7.819], [7.696, 6.584, 12.655], [5.808, 5.859, 15.149], [4.211, 0.072, 12.26], [8.114, 7.74, 5.449], [9.159, 1.572, 22.594], [6.645, 1.384, 16.94], [0.43, 6.256, 17.409], [6.35, 1.57, 22.644], [9.16, 5.074, 22.592], [5.5, 10.143, 16.859], [1.42, 3.321, 20.833], [3.915, 8.571, 22.595], [5.211, 8.68, 18.823], [10.5, 3.212, 16.92], [9.082, 9.317, 15.33], [10.454, 10.319, 22.221], [8.021, 10.205, 16.908], [3.89, 3.284, 18.446], [3.91, 1.577, 22.59], [5.214, 1.684, 18.323], [7.787, 1.572, 21.121], [2.639, 10.442, 16.979], [3.951, 6.82, 20.635], [2.769, 3.1, 16.832], [9.166, 8.573, 22.595], [7.666, 3.233, 17.068], [7.369, 8.248, 15.123], [3.907, 5.075, 22.596], [6.349, 5.07, 22.645], [3.945, 3.328, 20.635], [7.083, 5.189, 16.823], [5.204, 6.821, 22.221], [6.68, 8.481, 17.427], [2.539, 5.072, 21.119], [9.193, 3.122, 18.415], [9.49, 6.896, 18.568], [4.037, 6.923, 18.562], [6.67, 3.322, 20.832], [10.457, 6.821, 22.216], [5.877, 6.584, 17.79], [3.052, 4.436, 11.986], [7.976, 1.456, 18.867], [0.052, 1.492, 18.804], [9.196, 3.32, 20.638], [3.953, 5.123, 15.683], [1.37, 1.634, 17.261], [7.787, 5.072, 21.121], [4.072, 10.349, 18.39], [9.199, 10.32, 20.637], [1.1, 5.072, 22.642], [4.626, 6.427, 12.393], [9.402, 10.325, 18.512], [1.1, 1.57, 22.648], [6.356, 8.573, 22.647], [6.673, 10.32, 20.829], [5.2, 3.322, 22.219], [8.363, 5.03, 18.829], [8.206, 7.029, 17.118], [6.675, 6.823, 20.834], [5.207, 10.32, 22.219], [1.423, 10.322, 20.833], [3.95, 10.318, 20.638], [5.126, 4.241, 17.107], [9.2, 6.823, 20.635], [3.12, 5.109, 19.018], [2.542, 8.573, 21.121], [2.536, 1.572, 21.122], [2.7, 1.594, 18.972], [0.024, 7.923, 15.241], [1.426, 6.823, 20.827], [3.283, 6.727, 16.633], [10.45, 3.32, 22.221], [0.038, 10.414, 16.663], [7.792, 8.572, 21.122], [1.107, 8.57, 22.644], [2.75, 8.51, 18.884], [0.573, 5.332, 12.698], [0.064, 5.635, 15.363], [7.255, 6.618, 14.333], [1.458, 8.508, 16.965], [0.021, 8.643, 18.615], [1.788, 4.124, 13.104], [2.226, 4.814, 14.699], [5.099, 3.812, 13.402], [8.35, 5.422, 15.184], [6.204, 2.063, 15.112]]}, "structure_after_r2SCAN": {"cell_angstrom": [10.5, 10.5, 28.0], "elements": "Si O Si O O O O O O Si O O Si O O O Si O O O Si O O O Si O O O O O Si O Si Si Si Si Si Si O O O O O Si Si O O O Si O O Si O Si Si O O Si O Si O O O O Si O O O O O Si O O Hf O O O O O O O O Hf Hf O Hf O O Hf O O O O O O O O O Hf Hf Hf Hf Hf Hf Hf O Hf O O O O O Hf Hf Hf Hf O O O Hf O O O Hf O O O Hf O O O O O Hf Hf O O O O Hf O Hf O O O Dy Al Dy O Al O O O O", "tags": "0010100110000100011111110000010100001110001101101101011001100100011011102112212211121121212121122212121112211112112122112222112222121221121212211111111111", "positions_angstrom": [[4.132, 8.754, 6.053], [2.688, 8.373, 5.352], [9.227, 10.378, 12.491], [7.721, 10.191, 6.415], [9.0, 0.292, 14.029], [3.812, 10.216, 6.661], [1.936, 1.716, 6.172], [4.063, 2.694, 10.299], [4.399, 8.89, 12.431], [5.612, 3.394, 6.765], [0.353, 2.418, 8.262], [10.269, 0.332, 6.768], [8.254, 7.881, 8.589], [9.104, 2.945, 10.445], [8.756, 3.938, 8.024], [3.432, 5.638, 8.472], [9.342, 2.672, 8.855], [1.768, 1.508, 10.754], [2.153, 7.366, 12.303], [6.603, 2.127, 10.323], [3.686, 7.575, 11.78], [5.628, 4.534, 10.862], [7.391, 2.703, 12.71], [1.438, 6.173, 10.067], [0.407, 1.832, 6.723], [3.043, 1.366, 8.441], [9.001, 9.326, 8.572], [4.945, 4.82, 6.342], [0.233, 7.231, 5.673], [8.631, 8.873, 12.485], [9.237, 6.753, 6.112], [3.538, 7.676, 10.139], [8.638, 3.799, 6.397], [2.546, 6.866, 9.097], [3.883, 5.871, 6.917], [1.753, 7.31, 6.199], [0.967, 6.458, 11.608], [5.997, 2.321, 13.495], [4.004, 0.151, 10.629], [9.83, 2.774, 5.896], [2.514, 5.866, 6.021], [5.71, 3.415, 8.37], [1.135, 2.443, 13.137], [1.465, 1.116, 12.308], [7.04, 8.724, 6.196], [8.183, 8.521, 18.808], [0.314, -0.02, 12.234], [8.46, 1.379, 8.377], [5.511, 3.222, 9.921], [8.404, 0.665, 11.387], [4.424, 7.41, 6.942], [8.538, 7.474, 11.619], [5.634, 8.903, 5.391], [4.574, 4.739, 12.083], [7.898, 2.175, 11.255], [9.16, 6.843, 7.735], [8.917, 5.226, 5.684], [3.184, 1.401, 10.008], [7.908, 7.519, 10.118], [3.354, 1.25, 6.873], [6.888, 8.104, 7.717], [10.104, 7.248, 11.392], [7.098, 3.296, 6.1], [4.581, 2.198, 6.361], [8.854, 0.055, 7.527], [2.79, 0.414, 12.951], [5.333, 0.995, 12.79], [1.863, 7.658, 7.819], [7.707, 6.492, 12.549], [5.91, 5.686, 15.015], [4.185, -0.014, 12.236], [8.114, 7.74, 5.449], [9.372, 1.417, 22.371], [6.823, 1.229, 16.793], [0.628, 6.129, 17.218], [6.563, 1.415, 22.422], [9.373, 4.919, 22.369], [5.679, 10.0, 16.667], [1.633, 3.166, 20.61], [4.129, 8.416, 22.372], [5.378, 8.526, 18.605], [10.709, 3.123, 16.717], [9.204, 9.163, 15.115], [10.668, 10.164, 21.998], [8.194, 10.043, 16.72], [4.069, 3.129, 18.246], [4.124, 1.422, 22.367], [5.396, 1.524, 18.155], [8.001, 1.416, 20.899], [2.814, 10.299, 16.743], [4.164, 6.665, 20.413], [3.0, 2.962, 16.577], [9.379, 8.418, 22.372], [7.874, 3.062, 16.86], [7.449, 8.103, 15.008], [4.12, 4.919, 22.373], [6.562, 4.915, 22.423], [4.158, 3.173, 20.413], [7.242, 5.014, 16.663], [5.418, 6.666, 21.998], [6.858, 8.321, 17.224], [2.752, 4.917, 20.897], [9.393, 2.977, 18.193], [9.68, 6.768, 18.354], [4.207, 6.769, 18.333], [6.884, 3.166, 20.609], [10.67, 6.666, 21.994], [6.067, 6.432, 17.626], [3.044, 4.383, 11.858], [8.172, 1.303, 18.664], [0.246, 1.342, 18.544], [9.41, 3.165, 20.415], [4.064, 4.884, 15.52], [1.559, 1.49, 17.01], [8.0, 4.916, 20.898], [4.243, 10.187, 18.163], [9.412, 10.165, 20.414], [1.314, 4.917, 22.42], [4.608, 6.348, 12.377], [9.6, 10.17, 18.282], [1.313, 1.415, 22.426], [6.57, 8.418, 22.424], [6.887, 10.165, 20.606], [5.413, 3.166, 21.996], [8.554, 4.877, 18.618], [8.399, 6.871, 16.914], [6.888, 6.668, 20.612], [5.42, 10.164, 21.997], [1.637, 10.167, 20.61], [4.163, 10.163, 20.415], [5.316, 4.093, 16.977], [9.413, 6.668, 20.412], [3.28, 4.949, 18.806], [2.756, 8.417, 20.898], [2.749, 1.417, 20.899], [2.868, 1.451, 18.732], [0.13, 7.762, 15.043], [1.639, 6.668, 20.604], [3.457, 6.552, 16.426], [10.664, 3.165, 21.998], [0.204, 10.256, 16.408], [8.005, 8.416, 20.9], [1.32, 8.415, 22.421], [2.929, 8.363, 18.654], [0.581, 5.25, 12.631], [0.164, 5.473, 15.211], [7.321, 6.47, 14.227], [1.636, 8.346, 16.701], [0.226, 8.508, 18.37], [1.809, 4.038, 12.994], [2.296, 4.704, 14.562], [5.029, 3.71, 13.366], [8.442, 5.265, 15.007], [6.201, 1.985, 15.042]]}, "notes_on_the_results": {"known_limit": "Where our DFT code holds a lanthanide's 4f shell in the core, it uses pslibrary's PAW files with an added f projector. That projector was set by agreement with VASP, so a repeat in VASP isn't wholly independent. "}, "run_times": ["melt and quench of 2 cells with the learned potential PET-MAD, 64 runs (154 atoms): 1,965 to 4,939 s each on 4 vCPUs (AMD EPYC, Intel Xeon).", "r²SCAN relaxation in our DFT code, 126 runs (154 atoms): 100 to 594 s each on 16 vCPUs (AMD EPYC, Intel Xeon).", "HSE06 single point in our DFT code, 4 runs (154 atoms): 413 to 609 s each on 16 vCPUs (AMD EPYC)."]}